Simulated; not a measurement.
{"material": "amorphous SiO₂/largely crystalline HfO₂ with an oxide layer of 75% Sr and 25% Lu", "family": "dipole layers between amorphous silica and largely crystalline hafnia", "design": {"dopant": "Sr", "codopant": "Lu", "share": 25}, "added_cations_1e14_per_cm2": {"Lu": 1.81, "Sr": 5.44}, "method": "Learned potentials made this structure. NEP89 quenched the two films, and PET-MAD relaxed them, and then, with every mass set to 25 u, melted the middle of the stack at 5000 K, held it at 3200 K for 4.5 ps, cooled it to 1400 K in 9 ps and then to 100 K, and relaxed it. r²SCAN at 500 eV (PAW, Γ point, dipole correction) then relaxed it for up to 12 steps, towards 0.12 eV/Å. Atoms tagged 0 stayed where the potentials put them, and those tagged 2 moved as one body. The undoped stacks' and crystalline oxides' values were calculated beforehand in the DFT code, with the same PAW files. A threshold shift is the vacuum step of a blank, which is the same stack with a layer of HfO₂, less this stack's.", "check_against_measurements": "This method missed its check: for six elements, differences between mean shifts were 0.32 V off, where 0.25 was allowed and predicting no change gives 0.44. That supports a large change's direction, and not its size. The other quantities are unchecked. No measured shift was compared for Lu. Measured with Sr alone, in other stacks: the most negative of five caps of unknown dose (Kirsch et al., Applied Physics Letters, 2008), whose shifts were 0.25 to 0.6 V in size (Sivasubramani et al., VLSI Symposium 2007).", "limits": "There is no silicon channel, gate metal or fixed charge, and the layer was put at the interface by hand. The potentials have no explicit long-range electrostatics. PET-MAD's energies favour large dipoles more than r²SCAN's do, so it probably exaggerates differences between layers. The slab's free faces can set its gap. The melt's height is fixed by an assumed volume for each oxide, which the added thickness mostly repeats.", "note": "This is one small glass. Its step scatters from glass to glass by 0.6 to 1.2 V, depending on the layer, so only the mean of many is a prediction. A state's shares are as the DFT code divides it among the atoms, and another division would give other shares.", "zero_of_the_shifts": "The blank only adds HfO₂ to HfO₂, which should shift nothing, yet its vacuum step lies 0.26 ± 0.05 V from that of the stack with no layer, for an unknown cause. So the zero of these shifts is unsure by about that much, and those from the blank were mostly more negative than the measured ones.", "threshold_shift_of_all_cells_V": {"mean": -1.041, "standard_error": 0.085, "cells": 128, "mean_from_the_stack_with_no_layer": -0.776}, "r2SCAN": {"vacuum_step_hafnia_less_silica_eV": -1.849, "slab_gap_eV": 3.536, "highest_filled_state_shares": {"Si": 0.05, "O": 0.94, "Hf": 0.0, "Sr": 0.01, "Lu": 0.0}, "lowest_empty_state_shares": {"Si": 0.01, "O": 0.53, "Hf": 0.37, "Sr": 0.07, "Lu": 0.02}, "threshold_shift_V": -0.172, "largest_force_left_eV_per_angstrom": 0.025, "dopants": {"Lu": {"effective_coordination_number": 5.12, "oxygen_bond_angstrom": 2.231, "share_of_its_oxygens_on_Si": 0.27, "share_of_its_oxygens_on_Hf": 0.73}, "Sr": {"effective_coordination_number": 5.09, "oxygen_bond_angstrom": 2.523, "share_of_its_oxygens_on_Si": 0.28, "share_of_its_oxygens_on_Hf": 0.72}}, "Si_O_Si_bridges": 45, "oxygens_on_one_Si": 6, "O_O_bonds": 0}, "structure_from_the_learned_potentials": {"cell_angstrom": [10.5, 10.5, 29.0], "elements": "Si O O Si O O Si O O O O O O O O O O O Si Si O Si O O O O Si Si O O Si O O Si Si O Si O Si Si O O O O Si Si O O O O O O O Si Si O O O Si Si Si O O Si O O O Si O O O Si O Hf Hf O Hf O O O Hf O O Hf O O O O O O Hf Hf Hf O O O O Hf O Hf Hf O O Hf Hf O O Hf O Hf Hf O Hf O Hf O Hf O O O O O Hf O O Hf O O O Hf O O O O O O O O O O O Hf O Hf Sr Sr O O O Lu Lu O Sr Sr O Sr O O O O Sr", "tags": "11011001011100100110111101100100010001010000011110010010001101101000101011122212211221222112121122221112122112222112111122112212112121122122111211111111111111111", "positions_angstrom": [[5.145, 9.529, 10.884], [3.51, 6.651, 9.788], [6.627, 9.704, 5.355], [8.751, 2.434, 11.798], [9.093, 5.689, 14.594], [6.718, 4.893, 7.549], [4.509, 2.993, 8.262], [5.896, 2.914, 9.078], [7.6, 8.615, 7.647], [9.143, 1.157, 12.668], [8.077, 6.168, 12.198], [6.491, 9.52, 10.023], [5.556, 5.339, 5.212], [1.045, 4.351, 5.872], [3.972, 9.876, 9.853], [8.348, 3.036, 8.212], [1.243, 9.675, 5.486], [7.545, 4.654, 10.143], [1.729, 5.11, 12.685], [0.204, 8.68, 6.262], [4.635, 8.21, 11.687], [5.619, 1.868, 12.117], [4.324, 2.517, 11.353], [10.46, 0.76, 8.884], [4.457, 6.346, 7.331], [9.03, 9.222, 9.78], [4.117, 6.699, 11.284], [7.862, 9.688, 6.432], [9.864, 2.401, 6.175], [2.098, 3.917, 11.683], [4.021, 10.445, 8.371], [7.293, 3.114, 5.764], [2.915, 6.08, 5.238], [0.469, 2.152, 9.507], [3.371, 5.82, 8.394], [4.822, 3.277, 6.682], [7.117, 3.914, 8.792], [7.314, 7.158, 9.843], [1.555, 5.878, 6.128], [7.093, 5.994, 10.925], [3.652, 4.265, 8.811], [3.831, 10.454, 5.251], [1.917, 5.953, 7.709], [3.85, 1.557, 8.461], [6.113, 4.17, 6.21], [2.702, 2.415, 11.648], [5.519, 5.852, 11.37], [0.215, 5.692, 12.421], [5.295, 0.197, 12.013], [1.891, 1.73, 6.104], [5.171, 9.845, 7.39], [1.772, 1.802, 10.452], [8.015, 0.734, 6.92], [0.844, 2.901, 6.609], [9.221, 5.326, 13.01], [9.223, 9.119, 5.754], [2.683, 10.059, 7.536], [0.941, 3.118, 8.222], [0.048, 9.658, 9.289], [7.638, 8.635, 9.275], [2.395, 0.167, 6.049], [1.839, 4.665, 14.21], [7.091, 2.261, 11.531], [8.362, 2.306, 6.741], [2.52, 1.516, 12.99], [4.749, 7.971, 5.332], [0.517, 7.113, 5.871], [4.431, 6.442, 5.717], [1.021, 9.36, 10.475], [0.293, 8.938, 7.869], [9.771, 2.68, 10.531], [5.069, 9.499, 5.791], [0.643, 7.521, 15.685], [6.423, 2.012, 19.697], [9.466, 6.733, 16.228], [3.765, 9.144, 21.969], [4.882, 7.395, 22.258], [6.247, 0.392, 23.73], [3.08, 9.208, 19.275], [3.763, 5.649, 21.97], [4.88, 0.394, 22.255], [10.217, 5.445, 17.726], [3.785, 4.101, 16.543], [7.546, 9.138, 23.359], [3.765, 2.146, 21.967], [7.584, 5.524, 17.58], [9.015, 5.641, 21.97], [6.291, 2.138, 21.772], [8.69, 0.388, 23.78], [8.144, 8.231, 16.338], [6.104, 8.196, 16.099], [2.297, 9.142, 23.362], [0.758, 5.65, 19.561], [3.441, 3.896, 23.782], [7.808, 3.027, 16.486], [5.155, 7.384, 20.169], [8.69, 3.887, 23.779], [4.88, 3.897, 22.255], [8.695, 7.39, 23.786], [7.542, 2.138, 23.356], [1.416, 9.473, 15.742], [10.483, 7.451, 20.141], [0.26, 0.393, 20.002], [2.294, 2.145, 23.358], [3.935, 7.547, 18.514], [0.998, 3.895, 23.732], [9.017, 9.138, 21.969], [1.16, 9.054, 19.599], [10.439, 0.102, 15.242], [10.134, 7.39, 22.261], [10.13, 3.89, 22.256], [1.046, 9.133, 21.778], [7.545, 5.639, 23.359], [2.625, 1.994, 18.432], [6.726, 9.122, 19.777], [3.446, 7.397, 23.788], [0.993, 2.31, 19.536], [7.68, 7.385, 19.704], [5.24, 0.371, 20.151], [0.724, 9.388, 17.717], [6.293, 9.136, 21.774], [6.253, 7.39, 23.732], [3.829, 3.686, 18.502], [10.348, 2.414, 17.856], [6.248, 3.893, 23.73], [2.294, 5.645, 23.361], [5.818, 8.82, 18.036], [1.041, 2.138, 21.774], [7.584, 3.77, 19.513], [8.848, 3.868, 17.961], [6.292, 5.64, 21.773], [3.899, 8.144, 16.606], [1.043, 5.639, 21.776], [10.186, 3.897, 20.065], [2.841, 0.519, 15.815], [3.441, 0.396, 23.78], [9.014, 2.137, 21.966], [2.144, 6.788, 18.718], [1.003, 7.389, 23.737], [0.999, 0.394, 23.731], [2.438, 9.106, 14.019], [6.584, 5.719, 19.588], [5.086, 3.826, 20.168], [10.131, 0.389, 22.256], [0.667, 10.272, 12.529], [7.688, 1.246, 14.611], [2.158, 4.169, 19.561], [7.664, 0.385, 19.269], [2.965, 6.243, 12.377], [3.98, 0.098, 14.068], [5.995, 4.587, 16.395], [5.716, 6.394, 15.34], [4.191, 0.272, 17.754], [1.8, 2.692, 15.635], [5.804, 9.844, 15.087], [3.117, 6.541, 15.002], [5.548, 1.996, 13.723], [5.411, 2.398, 18.025], [8.888, 3.743, 12.803], [5.026, 5.637, 18.233], [9.306, 0.191, 17.497]]}, "structure_after_r2SCAN": {"cell_angstrom": [10.5, 10.5, 29.0], "elements": "Si O O Si O O Si O O O O O O O O O O O Si Si O Si O O O O Si Si O O Si O O Si Si O Si O Si Si O O O O Si Si O O O O O O O Si Si O O O Si Si Si O O Si O O O Si O O O Si O Hf Hf O Hf O O O Hf O O Hf O O O O O O Hf Hf Hf O O O O Hf O Hf Hf O O Hf Hf O O Hf O Hf Hf O Hf O Hf O Hf O O O O O Hf O O Hf O O O Hf O O O O O O O O O O O Hf O Hf Sr Sr O O O Lu Lu O Sr Sr O Sr O O O O Sr", "tags": "11011001011100100110111101100100010001010000011110010010001101101000101011122212211221222112121122221112122112222112111122112212112121122122111211111111111111111", "positions_angstrom": [[5.255, 9.618, 10.826], [3.591, 6.667, 9.773], [6.627, 9.704, 5.355], [8.944, 2.517, 11.746], [9.333, 5.83, 14.542], [6.718, 4.893, 7.549], [4.509, 2.993, 8.262], [5.902, 2.912, 9.07], [7.6, 8.615, 7.647], [9.383, 1.239, 12.588], [8.223, 6.195, 12.156], [6.566, 9.635, 9.927], [5.556, 5.339, 5.212], [1.045, 4.351, 5.872], [4.01, 9.913, 9.866], [8.348, 3.036, 8.212], [1.243, 9.675, 5.486], [7.579, 4.695, 10.109], [1.919, 5.248, 12.701], [0.204, 8.68, 6.262], [4.828, 8.273, 11.616], [5.834, 1.979, 12.015], [4.519, 2.635, 11.29], [10.59, 0.76, 8.993], [4.457, 6.346, 7.331], [9.086, 9.253, 9.772], [4.25, 6.779, 11.244], [7.862, 9.688, 6.432], [9.864, 2.401, 6.175], [2.322, 4.043, 11.722], [4.021, 10.445, 8.371], [7.293, 3.114, 5.764], [2.915, 6.08, 5.238], [0.6, 2.18, 9.535], [3.371, 5.82, 8.394], [4.822, 3.277, 6.682], [7.117, 3.914, 8.792], [7.348, 7.229, 9.874], [1.555, 5.878, 6.128], [7.185, 6.032, 10.919], [3.652, 4.265, 8.811], [3.831, 10.454, 5.251], [1.917, 5.953, 7.709], [3.85, 1.557, 8.461], [6.113, 4.17, 6.21], [2.911, 2.544, 11.644], [5.618, 5.886, 11.393], [0.385, 5.725, 12.379], [5.465, 0.314, 11.919], [1.891, 1.73, 6.104], [5.171, 9.845, 7.39], [1.914, 1.897, 10.505], [8.015, 0.734, 6.92], [0.844, 2.901, 6.609], [9.394, 5.396, 12.971], [9.223, 9.119, 5.754], [2.683, 10.059, 7.536], [0.941, 3.118, 8.222], [0.121, 9.636, 9.317], [7.697, 8.679, 9.263], [2.395, 0.167, 6.049], [2.084, 4.874, 14.239], [7.31, 2.318, 11.418], [8.362, 2.306, 6.741], [2.802, 1.665, 13.0], [4.749, 7.971, 5.332], [0.517, 7.113, 5.871], [4.431, 6.442, 5.717], [1.099, 9.279, 10.48], [0.293, 8.938, 7.869], [9.932, 2.83, 10.494], [5.069, 9.499, 5.791], [1.05, 7.73, 15.548], [7.038, 2.354, 19.538], [9.865, 6.951, 16.102], [4.444, 9.482, 21.819], [5.561, 7.734, 22.108], [6.926, 0.731, 23.58], [3.707, 9.539, 19.107], [4.442, 5.987, 21.82], [5.559, 0.732, 22.105], [10.812, 5.757, 17.608], [4.381, 4.441, 16.388], [8.225, 9.476, 23.209], [4.444, 2.484, 21.818], [8.234, 5.838, 17.411], [9.694, 5.98, 21.82], [6.97, 2.476, 21.622], [9.369, 0.726, 23.631], [8.635, 8.508, 16.15], [6.604, 8.471, 15.92], [2.976, 9.481, 23.213], [1.372, 5.982, 19.402], [4.12, 4.234, 23.632], [8.433, 3.278, 16.414], [5.808, 7.719, 20.018], [9.369, 4.225, 23.63], [5.559, 4.235, 22.106], [9.374, 7.728, 23.637], [8.221, 2.476, 23.206], [1.869, 9.651, 15.638], [11.12, 7.773, 20.013], [0.906, 0.725, 19.858], [2.973, 2.483, 23.208], [4.553, 7.864, 18.373], [1.677, 4.233, 23.582], [9.696, 9.476, 21.819], [1.793, 9.369, 19.458], [10.939, 0.325, 15.126], [10.813, 7.728, 22.111], [10.809, 4.228, 22.106], [1.724, 9.471, 21.628], [8.224, 5.977, 23.209], [3.271, 2.32, 18.302], [7.325, 9.461, 19.602], [4.125, 7.735, 23.639], [1.649, 2.641, 19.401], [8.312, 7.741, 19.51], [5.87, 0.712, 19.999], [1.237, 9.628, 17.609], [6.972, 9.474, 21.624], [6.932, 7.728, 23.582], [4.455, 4.029, 18.347], [11.013, 2.735, 17.709], [6.927, 4.231, 23.58], [2.973, 5.983, 23.212], [6.393, 9.136, 17.868], [1.72, 2.476, 21.624], [8.213, 4.104, 19.381], [9.491, 4.162, 17.847], [6.971, 5.978, 21.624], [4.461, 8.368, 16.455], [1.722, 5.977, 21.626], [10.824, 4.212, 19.92], [3.297, 0.684, 15.774], [4.12, 0.734, 23.63], [9.693, 2.475, 21.816], [2.766, 7.116, 18.585], [1.682, 7.727, 23.587], [1.678, 0.733, 23.581], [2.884, 9.258, 13.931], [7.229, 6.069, 19.444], [5.713, 4.152, 20.017], [10.81, 0.727, 22.106], [0.973, 10.408, 12.481], [8.02, 1.491, 14.542], [2.782, 4.504, 19.391], [8.265, 0.724, 19.102], [3.113, 6.396, 12.368], [4.363, 0.276, 14.001], [6.614, 4.899, 16.241], [6.25, 6.662, 15.171], [4.799, 0.598, 17.598], [2.302, 2.883, 15.589], [6.268, 10.129, 14.957], [3.573, 6.677, 14.941], [5.821, 2.146, 13.614], [6.025, 2.733, 17.862], [9.03, 3.802, 12.808], [5.677, 5.96, 18.086], [9.91, 0.558, 17.362]]}, "run_times": ["melt and quench of 2 cells with the learned potential PET-MAD, 64 runs (161 atoms): 2,335 to 5,266 s each on 4 vCPUs (AMD EPYC, Intel Xeon).", "r²SCAN relaxation, 128 runs (161 atoms): 110 to 1,275 s each on 16 vCPUs (AMD EPYC, Intel Xeon).", "HSE06 single point, 4 runs (161 atoms): 382 to 676 s each on 16 vCPUs (AMD EPYC)."]}